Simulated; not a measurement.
{"formula": "K4Ge(P2S6)2", "space_group": "C2/c", "property": "the gap in a hybrid made for molecules, with unscreened exchange at long range", "method": {"name": "a long-range corrected hybrid, starting from the crystal as relaxed in r²SCAN+rVV10", "program": "dft", "settings": {"hybrid": "LC-wPBE"}, "run_in": "LC-ωPBE", "as_run": ["The DFT code calculated the crystal as relaxed in r²SCAN+rVV10, with no atom moved, in LC-ωPBE, which has no exact exchange at short range and 100% at long range, on PBE."], "in_general": "CAM-B3LYP (Yanai et al., 2004) and LC-ωPBE (Vydrov and Scuseria, 2006) lack a crystal's screening. Spin–orbit coupling and zero-point motion are left out. Allowing for those, in our tests CAM-B3LYP's gaps were 1 to 3 eV too wide in semiconductors and main-group oxides, and LC-ωPBE's 4 to 5, reaching 5 and 7 with partly filled d shells. CAM-B3LYP was within about 1 eV in alkali halides and alkaline-earth fluorides. The DFT code gives the levels and the moments. Our own scripts find the band edges, taking levels between the k-mesh's points from a like hybrid of shorter range."}, "notes": ["The DFT code calculated the crystal as relaxed in r²SCAN+rVV10, with no atom moved, in LC-ωPBE, which has no exact exchange at short range and 100% at long range, on PBE."], "structure": {"cell": {"a": 11.992, "b": 7.764, "c": 23.176, "beta": 99.81}, "sites": [["K", "8f", 0.0972, 0.0883, 0.1857], ["K", "8f", 0.1845, 0.4766, 0.545], ["Ge", "4e", 0, 0.541, 0.25], ["P", "8f", 0.0963, 0.2844, 0.8748], ["P", "8f", 0.1494, 0.437, 0.3839], ["S", "8f", 0.0409, 0.2999, 0.4199], ["S", "8f", 0.0678, 0.323, 0.6789], ["S", "8f", 0.0789, 0.2067, 0.9532], ["S", "8f", 0.1444, 0.3748, 0.2918], ["S", "8f", 0.1915, 0.1484, 0.8289], ["S", "8f", 0.1906, 0.0686, 0.5777]], "relaxed_in": "r²SCAN+rVV10", "starting_structure": "a measured one from the Crystallography Open Database"}, "values": {"band_gap_by_LC-ωPBE_in_eV": 8.16}, "notes_on_the_results": {"notes": ["Band gap (LC-ωPBE): 8.16 eV, indirect, from the zone-boundary point k = (0.5, 0.5, −0.5) to a point near k = (0, 0.18, 0). The least direct gap is 8.28 eV, at the zone-boundary point k = (0.5, 0.5, −0.5). r²SCAN+rVV10's own gap is 2.44 eV, from a point near k = (0.38, 0, −0.61) to a point near k = (0, 0.18, 0), and its least direct gap is 2.49 eV. Here k is in the reciprocal axes of the conventional cell."]}, "run_times": {"this_calculation": ["LC-ωPBE single point (42 atoms, 9 k-points): 1.7 min on 32 vCPUs (AMD EPYC).", "The DFT code, double-range-separated hybrid single point with band energies (42 atoms, 9 k-points, bands at 7 k-points): 11 min on 32 vCPUs (Intel Xeon).", "Together these used 6.6 vCPU-hours."]}}